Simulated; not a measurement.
{"formula": "Rb2KNpSe4", "space_group": "P2/m", "property": "orbital make-up of the electronic states", "method": {"name": "r²SCAN+rVV10, with Löwdin's projections of the states", "program": "our DFT code", "known_error": "In our tests on 61 crystals, our DFT code and VASP agreed within 0.05 eV on a centre and 1 point on a share nine times in ten, but another choice of orbitals often changes a share by 10 to 60% of itself, and typically moves a centre by 0.1 eV, or by 0.3 for an early metal's d and 0.7 for a metal's p."}, "notes": ["Our DFT code projects the states on free atoms' orbitals, made orthogonal by Löwdin's method, and our own script averages over energy, so counts and shares are approximate.", "A shell's centre is the mean energy of the middle 80% of its filled states, over all its element's atoms, and its marks are the means around their 10% and 90% points. Its count includes its share of the bonds, so a formally empty shell has one too.", "Energies are from the valence-band top, and states are counted down to −12 eV, or −17 for Rb 4p, K 3p, Np 6d and Se 4p. A shell may have gaps between its marks, so its centre is a mean and needn't be a level. Weight in a distant band can pull a mark far out, and the centre too.", "In reality the 5f states of Np are much changed by spin–orbit coupling and by correlation, which are left out, so their figures are only a rough guide.", "The shares of the highest filled and the lowest empty state are means over any states that are degenerate with them. Those within 0.3 eV can differ, since a flatter band nearby can outweigh that state.", "The rest of the states lies in shells that aren't named, such as most elements' outer s, or in no orbital, as between the atoms. Most metals' empty p shells aren't projected on, so their neighbours' counts and shares take in part of that weight.", "The d shell of Np is wide enough to take in part of the neighbours' states, so its weight in the filled states can be too high.", "These states are calculated without spin–orbit coupling, which would split Rb 4p and Se 4p.", "The remaining notes are on the crystal's structure and ground state.", "A partly filled 5f shell has several states in r²SCAN, and a calculation can end in one that is up to 0.1 eV per atom above the lowest, with another gap and another ranking of the magnetic orders.", "The ground state's moments on neptunium are the spins alone, without the orbital moments that spin–orbit coupling brings. The real moments on neptunium, and their order, may be quite different, or they may vanish.", "r²SCAN puts the filled 5f levels of neptunium too high and the empty ones too low, so the real gap may be much wider than r²SCAN's.", "r²SCAN+rVV10 can choose the wrong magnetic order, or give one to a crystal that really has none."], "structure": {"cell": {"a": 7.856, "b": 4.345, "c": 8.172, "beta": 107.94}, "sites": [["Rb", "1a", 0, 0, 0], ["Rb", "1e", 0.5, 0.5, 0], ["K", "1f", 0, 0.5, 0.5], ["Np", "1g", 0.5, 0, 0.5], ["Se", "2m", 0.289, 0, 0.699], ["Se", "2n", 0.2976, 0.5, 0.3025]], "relaxed_in": "r²SCAN+rVV10", "starting_structure": "a calculated one from the Alexandria database"}, "values": {"filled_shells": {"Rb 4p": {"electrons_per_atom": 6.0, "centre_eV": -10.74, "lower_mark_eV": -11.5, "upper_mark_eV": -10.0}, "K 3p": {"electrons_per_atom": 6.0, "centre_eV": -12.88, "lower_mark_eV": -13.0, "upper_mark_eV": -12.4}, "Np 6d": {"electrons_per_atom": 2.5, "centre_eV": null, "lower_mark_eV": null, "upper_mark_eV": -1.3}, "Np 5f": {"electrons_per_atom": 3.9, "centre_eV": -1.01, "lower_mark_eV": -1.6, "upper_mark_eV": -0.4}, "Se 4p": {"electrons_per_atom": 4.7, "centre_eV": -1.45, "lower_mark_eV": -2.5, "upper_mark_eV": -0.5}}, "shares_within_0.3_eV_of_the_valence_band_top_percent": {"Se 4p": 71, "Np 5f": 26, "Np 6d": 1, "the rest": 3}, "shares_within_0.3_eV_of_the_conduction_band_bottom_percent": {"Np 5f": 61, "Se 4p": 34, "Np 6d": 1, "the rest": 5}, "shares_of_the_highest_filled_state_percent": {"Se 4p": 62, "Np 5f": 35, "the rest": 2}, "shares_of_the_lowest_empty_state_percent": {"Np 5f": 47, "Se 4p": 47, "the rest": 7}}, "ground_state": {"method": "r²SCAN+rVV10", "program": "our DFT code", "energy_above_hull_meV_per_atom": 78, "magnetic_order": "antiferromagnetic"}, "notes_on_the_results": {"notes": ["Part of Np 6d lies far down, among the s bands, which pull its lower mark down to −11.8 eV, and can pull its centre too, which comes out at −3.41 eV, so neither is given as a value.", "The highest energy at which Rb 4p holds most of the states is −9.77 eV, and the next band begins 6.70 eV above that. The highest energy at which K 3p holds most of the states is −12.77 eV, and the next band begins 0.40 eV above that."]}, "run_times": {"this_property": ["Our DFT code, r²SCAN+rVV10 single point with density of states (16 atoms, 63 k-points, 390-point k-mesh for the density of states, spin-polarised): 2.8 min on 16 vCPUs (Intel Xeon)."]}}